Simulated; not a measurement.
{"material": "amorphous Hf₀.₆La₀.₄O₁.₁N₀.₄₇ on GaN", "family": "amorphous insulators on GaN and silicon carbide", "design": {"channel": "GaN", "host": "Hf", "guest": "La", "share": 0.4, "nitrogen": 0.3}, "what": "one periodic stack of amorphous Hf₀.₆La₀.₄O₁.₁N₀.₄₇ and GaN(0001), with two interfaces", "formula": "Ga120Hf24La16H18N142O48", "method": "Quenched from the melt with the learned potential PET-MAD, and partly relaxed in r²SCAN with the channel's inner planes held. The barriers use this stack's line-up, HSE06 edges for the channel, and dielectric-dependent PBE0 edges for the vibrating glass. The channel is two mirrored halves, whose backs are capped with hydrogen and face each other across a gap.", "check_against_measurements": {"summary": "Barriers for holes were compared with 18 photoemission values from three groups, mostly of simple oxides on GaN. A change of insulator within one group's values was 0.63 eV off, against 1.03 eV for predicting no change, but among the metal oxides alone it was hardly better than predicting no change. Barriers for electrons failed the same check (1.6 eV off, no better than no change), and oxynitrides, the interface's own dipole and the other properties are unchecked.", "properties": {"barrier for holes": {"bar": "missed, with an error in a change of 0.63 eV, where 0.5 was allowed and predicting no change gives 1.03", "least_change_taken_as_resolved": "0.65 eV"}}, "failed": {"barrier for electrons": "an error in a change of 1.63 eV, against a bar of 0.50 and 1.60 for predicting no change"}}, "known_limit": "Against 12 measured cases on GaN and SiC, ten of this method's conduction edges were within about 0.8 eV, as often high as low. MgO's was about 3 eV too low, and that of an oxide of Al and Ti 1.5 eV too high. So a change in the barrier for electrons between insulators was no better than predicting none.", "caveats": ["By our own rule, a cell is partly crystallised if its cations' strongest Bragg peak is over half a perfect crystal's. Glassy ones have 0.15 to 0.4 of it, and some lie between.", "The hybrid's gaps of these glasses can miss those of real films by about 2 eV either way. Silica's is 9.9 eV against a measured 8.9 (Afanas'ev and Stesmans, 2000), and MgO's barriers on GaN are 2.3 eV for holes and 0.1 for electrons, against a measured 1.2 and 2.8 (Supardan and colleagues, 2019)."], "against_photoemission": "This very pair wasn't compared. In the check's HfO₂ on GaN, the barrier for holes is 0.31 eV above the median of 2 series of measurements (whose values span 1.3 eV). Nitrogen moves the valence edge, and this design may miss by another amount.", "quench_ps": 13.8, "partly_crystallised": false, "strongest_bragg_peak_of_the_cations": 0.327, "barriers_ev": {"electrons": 1.212, "holes": -0.315}, "r2scan_gap_at_one_k_point_ev": 1.446, "largest_force_left_ev_angstrom": 0.078, "structure_from_learned_potential": {"lattice_angstrom": [[9.567, 5.524, 0.0], [-9.567, 5.524, 0.0], [0.0, 0.0, 46.656]], "sites_fractional": [["Ga", 0.9998, 0.5071, 0.6009], ["Ga", 0.1628, 0.8345, 0.6017], ["Ga", 0.9888, 0.9937, 0.6018], ["Ga", 0.1662, 0.3414, 0.5999], ["Ga", 0.3346, 0.6761, 0.5997], ["Ga", 0.3285, 0.1747, 0.6014], ["Ga", 0.4996, 0.5044, 0.6018], ["Ga", 0.6598, 0.8385, 0.5999], ["Ga", 0.4966, 0.0065, 0.6021], ["Ga", 0.6621, 0.3343, 0.6001], ["Ga", 0.8281, 0.6678, 0.6014], ["Ga", 0.8272, 0.1697, 0.5995], ["N", 0.1652, 0.6716, 0.5866], ["N", 0.3279, 0.006, 0.5886], ["N", 0.1566, 0.1671, 0.5889], ["N", 0.3341, 0.5045, 0.5876], ["N", 0.4984, 0.8423, 0.5861], ["N", 0.4964, 0.3373, 0.5875], ["N", 0.663, 0.6707, 0.588], ["N", 0.8292, 0.0031, 0.5873], ["N", 0.6628, 0.1703, 0.5864], ["N", 0.8302, 0.5024, 0.588], ["N", 0.9947, 0.8326, 0.5878], ["N", 0.998, 0.3376, 0.5879], ["Ga", 0.1665, 0.6676, 0.5453], ["Ga", 0.3328, 0.0005, 0.5463], ["Ga", 0.165, 0.1661, 0.546], ["Ga", 0.3341, 0.5009, 0.5455], ["Ga", 0.5, 0.8349, 0.545], ["Ga", 0.4995, 0.3337, 0.5455], ["Ga", 0.6663, 0.667, 0.5457], ["Ga", 0.8331, 0.0002, 0.5454], ["Ga", 0.6655, 0.1665, 0.5452], ["Ga", 0.8332, 0.5004, 0.5457], ["Ga", 0.9996, 0.8331, 0.5458], ["Ga", 0.9997, 0.3341, 0.5455], ["N", 0.0, 0.5, 0.532], ["N", 0.1667, 0.8333, 0.532], ["N", 0.0, 0.0, 0.532], ["N", 0.1667, 0.3333, 0.532], ["N", 0.3333, 0.6667, 0.532], ["N", 0.3333, 0.1667, 0.532], ["N", 0.5, 0.5, 0.532], ["N", 0.6667, 0.8333, 0.532], ["N", 0.5, 0.0, 0.532], ["N", 0.6667, 0.3333, 0.532], ["N", 0.8333, 0.6667, 0.532], ["N", 0.8333, 0.1667, 0.532], ["Ga", 0.0, 0.5, 0.49], ["Ga", 0.1667, 0.8333, 0.49], ["Ga", 0.0, 0.0, 0.49], ["Ga", 0.1667, 0.3333, 0.49], ["Ga", 0.3333, 0.6667, 0.49], ["Ga", 0.3333, 0.1667, 0.49], ["Ga", 0.5, 0.5, 0.49], ["Ga", 0.6667, 0.8333, 0.49], ["Ga", 0.5, 0.0, 0.49], ["Ga", 0.6667, 0.3333, 0.49], ["Ga", 0.8333, 0.6667, 0.49], ["Ga", 0.8333, 0.1667, 0.49], ["N", 0.1667, 0.6667, 0.4763], ["N", 0.3333, 1.0, 0.4763], ["N", 0.1667, 0.1667, 0.4763], ["N", 0.3333, 0.5, 0.4763], ["N", 0.5, 0.8333, 0.4763], ["N", 0.5, 0.3333, 0.4763], ["N", 0.6667, 0.6667, 0.4763], ["N", 0.8333, 1.0, 0.4763], ["N", 0.6667, 0.1667, 0.4763], ["N", 0.8333, 0.5, 0.4763], ["N", 0.0, 0.8333, 0.4763], ["N", 1.0, 0.3333, 0.4763], ["Ga", 0.1667, 0.6667, 0.4344], ["Ga", 0.3333, 1.0, 0.4344], ["Ga", 0.1667, 0.1667, 0.4344], ["Ga", 0.3333, 0.5, 0.4344], ["Ga", 0.5, 0.8333, 0.4344], ["Ga", 0.5, 0.3333, 0.4344], ["Ga", 0.6667, 0.6667, 0.4344], ["Ga", 0.8333, 1.0, 0.4344], ["Ga", 0.6667, 0.1667, 0.4344], ["Ga", 0.8333, 0.5, 0.4344], ["Ga", 0.0, 0.8333, 0.4344], ["Ga", 1.0, 0.3333, 0.4344], ["N", 0.0, 0.5, 0.4207], ["N", 0.1667, 0.8333, 0.4207], ["N", 0.0, 0.0, 0.4207], ["N", 0.1667, 0.3333, 0.4207], ["N", 0.3333, 0.6667, 0.4207], ["N", 0.3333, 0.1667, 0.4207], ["N", 0.5, 0.5, 0.4207], ["N", 0.6667, 0.8333, 0.4207], ["N", 0.5, 0.0, 0.4207], ["N", 0.6667, 0.3333, 0.4207], ["N", 0.8333, 0.6667, 0.4207], ["N", 0.8333, 0.1667, 0.4207], ["Ga", 0.0, 0.5, 0.3787], ["Ga", 0.1667, 0.8333, 0.3787], ["Ga", 0.0, 0.0, 0.3787], ["Ga", 0.1667, 0.3333, 0.3787], ["Ga", 0.3333, 0.6667, 0.3787], ["Ga", 0.3333, 0.1667, 0.3787], ["Ga", 0.5, 0.5, 0.3787], ["Ga", 0.6667, 0.8333, 0.3787], ["Ga", 0.5, 0.0, 0.3787], ["Ga", 0.6667, 0.3333, 0.3787], ["Ga", 0.8333, 0.6667, 0.3787], ["Ga", 0.8333, 0.1667, 0.3787], ["N", 0.1667, 0.6667, 0.365], ["N", 0.3333, 1.0, 0.365], ["N", 0.1667, 0.1667, 0.365], ["N", 0.3333, 0.5, 0.365], ["N", 0.5, 0.8333, 0.365], ["N", 0.5, 0.3333, 0.365], ["N", 0.6667, 0.6667, 0.365], ["N", 0.8333, 1.0, 0.365], ["N", 0.6667, 0.1667, 0.365], ["N", 0.8333, 0.5, 0.365], ["N", 0.0, 0.8333, 0.365], ["N", 1.0, 0.3333, 0.365], ["H", 0.3333, 1.0, 0.3431], ["H", 0.1667, 0.1667, 0.3431], ["H", 0.3333, 0.5, 0.3431], ["H", 0.5, 0.8333, 0.3431], ["H", 0.6667, 0.6667, 0.3431], ["H", 0.6667, 0.1667, 0.3431], ["H", 0.8333, 0.5, 0.3431], ["H", 0.0, 0.8333, 0.3431], ["H", 1.0, 0.3333, 0.3431], ["Ga", 0.0064, 0.5031, 0.0036], ["Ga", 0.1739, 0.8388, 0.0051], ["Ga", 0.0053, 0.996, 0.9993], ["Ga", 0.1688, 0.3327, 0.0081], ["Ga", 0.3392, 0.6706, 0.0074], ["Ga", 0.3408, 0.1687, 0.0001], ["Ga", 0.5083, 0.498, 0.995], ["Ga", 0.6737, 0.8339, 0.9983], ["Ga", 0.5035, 0.9999, 0.9963], ["Ga", 0.6748, 0.3314, 0.9981], ["Ga", 0.8417, 0.6668, 0.9971], ["Ga", 0.8408, 0.164, 0.9975], ["N", 0.173, 0.6682, 0.0165], ["N", 0.343, 0.0062, 0.0149], ["N", 0.1733, 0.168, 0.014], ["N", 0.3404, 0.5009, 0.0116], ["N", 0.507, 0.8356, 0.0134], ["N", 0.5076, 0.3361, 0.0124], ["N", 0.6698, 0.6636, 0.0113], ["N", 0.8395, 0.9992, 0.0132], ["N", 0.6722, 0.1634, 0.0125], ["N", 0.8365, 0.4995, 0.014], ["N", 0.0022, 0.8316, 0.015], ["N", 0.003, 0.3331, 0.0151], ["Ga", 0.1661, 0.6667, 0.0579], ["Ga", 0.3364, 0.0021, 0.0561], ["Ga", 0.1672, 0.1637, 0.0565], ["Ga", 0.3366, 0.5005, 0.0568], ["Ga", 0.504, 0.8373, 0.0559], ["Ga", 0.502, 0.3343, 0.0547], ["Ga", 0.6676, 0.6664, 0.054], ["Ga", 0.8341, 0.0002, 0.0549], ["Ga", 0.6673, 0.1664, 0.0544], ["Ga", 0.8319, 0.5001, 0.0555], ["Ga", 0.9984, 0.8324, 0.0561], ["Ga", 0.9975, 0.3321, 0.057], ["N", 0.0, 0.5, 0.0694], ["N", 0.1667, 0.8333, 0.0694], ["N", 0.0, 0.0, 0.0694], ["N", 0.1667, 0.3333, 0.0694], ["N", 0.3333, 0.6667, 0.0694], ["N", 0.3333, 0.1667, 0.0694], ["N", 0.5, 0.5, 0.0694], ["N", 0.6667, 0.8333, 0.0694], ["N", 0.5, 0.0, 0.0694], ["N", 0.6667, 0.3333, 0.0694], ["N", 0.8333, 0.6667, 0.0694], ["N", 0.8333, 0.1667, 0.0694], ["Ga", 0.0, 0.5, 0.1113], ["Ga", 0.1667, 0.8333, 0.1113], ["Ga", 0.0, 0.0, 0.1113], ["Ga", 0.1667, 0.3333, 0.1113], ["Ga", 0.3333, 0.6667, 0.1113], ["Ga", 0.3333, 0.1667, 0.1113], ["Ga", 0.5, 0.5, 0.1113], ["Ga", 0.6667, 0.8333, 0.1113], ["Ga", 0.5, 0.0, 0.1113], ["Ga", 0.6667, 0.3333, 0.1113], ["Ga", 0.8333, 0.6667, 0.1113], ["Ga", 0.8333, 0.1667, 0.1113], ["N", 0.1667, 0.6667, 0.1251], ["N", 0.3333, 1.0, 0.1251], ["N", 0.1667, 0.1667, 0.1251], ["N", 0.3333, 0.5, 0.1251], ["N", 0.5, 0.8333, 0.1251], ["N", 0.5, 0.3333, 0.1251], ["N", 0.6667, 0.6667, 0.1251], ["N", 0.8333, 1.0, 0.1251], ["N", 0.6667, 0.1667, 0.1251], ["N", 0.8333, 0.5, 0.1251], ["N", 0.0, 0.8333, 0.1251], ["N", 1.0, 0.3333, 0.1251], ["Ga", 0.1667, 0.6667, 0.167], ["Ga", 0.3333, 1.0, 0.167], ["Ga", 0.1667, 0.1667, 0.167], ["Ga", 0.3333, 0.5, 0.167], ["Ga", 0.5, 0.8333, 0.167], ["Ga", 0.5, 0.3333, 0.167], ["Ga", 0.6667, 0.6667, 0.167], ["Ga", 0.8333, 1.0, 0.167], ["Ga", 0.6667, 0.1667, 0.167], ["Ga", 0.8333, 0.5, 0.167], ["Ga", 0.0, 0.8333, 0.167], ["Ga", 1.0, 0.3333, 0.167], ["N", 0.0, 0.5, 0.1807], ["N", 0.1667, 0.8333, 0.1807], ["N", 0.0, 0.0, 0.1807], ["N", 0.1667, 0.3333, 0.1807], ["N", 0.3333, 0.6667, 0.1807], ["N", 0.3333, 0.1667, 0.1807], ["N", 0.5, 0.5, 0.1807], ["N", 0.6667, 0.8333, 0.1807], ["N", 0.5, 0.0, 0.1807], ["N", 0.6667, 0.3333, 0.1807], ["N", 0.8333, 0.6667, 0.1807], ["N", 0.8333, 0.1667, 0.1807], ["Ga", 0.0, 0.5, 0.2227], ["Ga", 0.1667, 0.8333, 0.2227], ["Ga", 0.0, 0.0, 0.2227], ["Ga", 0.1667, 0.3333, 0.2227], ["Ga", 0.3333, 0.6667, 0.2227], ["Ga", 0.3333, 0.1667, 0.2227], ["Ga", 0.5, 0.5, 0.2227], ["Ga", 0.6667, 0.8333, 0.2227], ["Ga", 0.5, 0.0, 0.2227], ["Ga", 0.6667, 0.3333, 0.2227], ["Ga", 0.8333, 0.6667, 0.2227], ["Ga", 0.8333, 0.1667, 0.2227], ["N", 0.1667, 0.6667, 0.2364], ["N", 0.3333, 1.0, 0.2364], ["N", 0.1667, 0.1667, 0.2364], ["N", 0.3333, 0.5, 0.2364], ["N", 0.5, 0.8333, 0.2364], ["N", 0.5, 0.3333, 0.2364], ["N", 0.6667, 0.6667, 0.2364], ["N", 0.8333, 1.0, 0.2364], ["N", 0.6667, 0.1667, 0.2364], ["N", 0.8333, 0.5, 0.2364], ["N", 0.0, 0.8333, 0.2364], ["N", 1.0, 0.3333, 0.2364], ["H", 0.3333, 1.0, 0.2582], ["H", 0.1667, 0.1667, 0.2582], ["H", 0.3333, 0.5, 0.2582], ["H", 0.5, 0.8333, 0.2582], ["H", 0.6667, 0.6667, 0.2582], ["H", 0.6667, 0.1667, 0.2582], ["H", 0.8333, 0.5, 0.2582], ["H", 0.0, 0.8333, 0.2582], ["H", 1.0, 0.3333, 0.2582], ["La", 0.8812, 0.9582, 0.8613], ["La", 0.3531, 0.8254, 0.7973], ["O", 0.6557, 0.3295, 0.6402], ["O", 0.2036, 0.2002, 0.6953], ["La", 0.0549, 0.1446, 0.9288], ["O", 0.5066, 0.489, 0.6427], ["O", 0.0749, 0.8871, 0.7], ["O", 0.1569, 0.3917, 0.8087], ["Hf", 0.8722, 0.3561, 0.9422], ["Hf", 0.7759, 0.8154, 0.6668], ["La", 0.0832, 0.7376, 0.8653], ["O", 0.2025, 0.3995, 0.9101], ["La", 0.9543, 0.2091, 0.7798], ["Hf", 0.1452, 0.0324, 0.7901], ["Hf", 0.655, 0.4738, 0.6691], ["N", 0.839, 0.983, 0.752], ["N", 0.5621, 0.0288, 0.6967], ["O", 0.8582, 0.2711, 0.9033], ["La", 0.9923, 0.1639, 0.6664], ["O", 0.5364, 0.9295, 0.7524], ["O", 0.1458, 0.8379, 0.6412], ["O", 0.1659, 0.8481, 0.9116], ["O", 0.3092, 0.7898, 0.6905], ["O", 0.5905, 0.4643, 0.9003], ["Hf", 0.9974, 0.9656, 0.7301], ["O", 0.1994, 0.8351, 0.9667], ["O", 0.0488, 0.0106, 0.9618], ["N", 0.9946, 0.8462, 0.7643], ["O", 0.5999, 0.8001, 0.6956], ["N", 0.4508, 0.1479, 0.9069], ["N", 0.1805, 0.5886, 0.8601], ["O", 0.2953, 0.9904, 0.789], ["Hf", 0.0387, 0.6869, 0.7657], ["O", 0.0623, 0.3906, 0.7449], ["N", 0.8856, 0.4939, 0.8533], ["N", 0.734, 0.651, 0.6944], ["O", 0.8194, 0.1739, 0.6395], ["N", 0.4888, 0.9838, 0.9563], ["O", 0.6812, 0.9807, 0.8618], ["Hf", 0.5462, 0.6107, 0.7132], ["La", 0.4522, 0.7631, 0.8596], ["Hf", 0.3531, 0.2449, 0.7304], ["Hf", 0.2077, 0.5612, 0.726], ["N", 0.8496, 0.3032, 0.8083], ["N", 0.0608, 0.5269, 0.6978], ["O", 0.3546, 0.0744, 0.7232], ["La", 0.4424, 0.4906, 0.7999], ["N", 0.691, 0.3319, 0.9569], ["O", 0.9963, 0.5462, 0.9117], ["La", 0.6691, 0.0012, 0.9284], ["La", 0.7498, 0.2218, 0.8557], ["O", 0.8425, 0.1994, 0.6962], ["O", 0.0057, 0.2881, 0.8575], ["Hf", 0.6795, 0.1849, 0.6655], ["N", 0.3278, 0.5246, 0.6958], ["O", 0.4624, 0.3334, 0.7648], ["O", 0.3321, 0.904, 0.8483], ["Hf", 0.189, 0.2937, 0.8447], ["La", 0.993, 0.6824, 0.6753], ["Hf", 0.7173, 0.5211, 0.8527], ["La", 0.6876, 0.3599, 0.7872], ["N", 0.2329, 0.7345, 0.7489], ["N", 0.5146, 0.6941, 0.9004], ["O", 0.8044, 0.6571, 0.6419], ["O", 0.752, 0.3809, 0.6908], ["N", 0.685, 0.5573, 0.8109], ["O", 0.8709, 0.9715, 0.696], ["Hf", 0.3922, 0.9163, 0.7257], ["O", 0.1813, 0.3733, 0.6423], ["N", 0.506, 0.0239, 0.6423], ["N", 0.8719, 0.6764, 0.9572], ["O", 0.311, 0.2029, 0.641], ["O", 0.6469, 0.8383, 0.6403], ["Hf", 0.3342, 0.9991, 0.938], ["O", 0.9651, 0.0006, 0.8116], ["O", 0.257, 0.2026, 0.8163], ["O", 0.1374, 0.1264, 0.8718], ["Hf", 0.4148, 0.4911, 0.8979], ["N", 0.8791, 0.1878, 0.9578], ["La", 0.7287, 0.7149, 0.9263], ["O", 0.0326, 0.52, 0.9644], ["Hf", 0.0472, 0.6953, 0.9425], ["O", 0.8718, 0.5074, 0.7511], ["O", 0.6748, 0.8394, 0.9592], ["O", 0.5034, 0.7264, 0.8115], ["Hf", 0.3384, 0.3662, 0.669], ["O", 0.5587, 0.6345, 0.7545], ["Hf", 0.5315, 0.3202, 0.9348], ["La", 0.2849, 0.0204, 0.669], ["O", 0.768, 0.2072, 0.7482], ["O", 0.946, 0.9622, 0.6414], ["Hf", 0.1923, 0.5485, 0.6609], ["O", 0.859, 0.9619, 0.9096], ["N", 0.4879, 0.3902, 0.699], ["O", 0.3555, 0.1721, 0.9597], ["O", 0.1553, 0.1359, 0.753], ["Hf", 0.8847, 0.375, 0.7214], ["Hf", 0.4882, 0.8537, 0.6643], ["Hf", 0.7144, 0.0265, 0.7254], ["O", 0.8362, 0.7245, 0.8688], ["Hf", 0.0328, 0.4789, 0.8247], ["O", 0.5913, 0.2972, 0.8416], ["Hf", 0.0685, 0.4399, 0.8888], ["La", 0.7557, 0.7962, 0.785], ["N", 0.3453, 0.6948, 0.6392], ["La", 0.3707, 0.1286, 0.8601], ["N", 0.0923, 0.6661, 0.805], ["O", 0.022, 0.5264, 0.6402], ["O", 0.4998, 0.4746, 0.9546], ["N", 0.3825, 0.4498, 0.8555]]}, "structure_after_r2scan": {"lattice_angstrom": [[9.567, 5.524, 0.0], [-9.567, 5.524, 0.0], [0.0, 0.0, 46.656]], "sites_fractional": [["Ga", 0.9997, 0.5041, 0.601], ["Ga", 0.1627, 0.8318, 0.602], ["Ga", 0.9887, 0.991, 0.602], ["Ga", 0.166, 0.3381, 0.6003], ["Ga", 0.334, 0.6727, 0.5998], ["Ga", 0.3281, 0.171, 0.6016], ["Ga", 0.4992, 0.5006, 0.6024], ["Ga", 0.6599, 0.8352, 0.6001], ["Ga", 0.4965, 0.0033, 0.6028], ["Ga", 0.6616, 0.3308, 0.6004], ["Ga", 0.8281, 0.6648, 0.6018], ["Ga", 0.8271, 0.1669, 0.5996], ["N", 0.1646, 0.6692, 0.5865], ["N", 0.3279, 0.003, 0.5885], ["N", 0.1565, 0.1646, 0.5888], ["N", 0.334, 0.5011, 0.5876], ["N", 0.4988, 0.8394, 0.5862], ["N", 0.4962, 0.3343, 0.5876], ["N", 0.6628, 0.6676, 0.5881], ["N", 0.8289, 0.0002, 0.5872], ["N", 0.6627, 0.1675, 0.5865], ["N", 0.8299, 0.4996, 0.5881], ["N", 0.9946, 0.8301, 0.5878], ["N", 0.9981, 0.335, 0.5878], ["Ga", 0.1665, 0.6675, 0.5454], ["Ga", 0.3329, 0.0002, 0.5465], ["Ga", 0.165, 0.1659, 0.5462], ["Ga", 0.3342, 0.5004, 0.5457], ["Ga", 0.5001, 0.8349, 0.5453], ["Ga", 0.4995, 0.3335, 0.5458], ["Ga", 0.6661, 0.6666, 0.546], ["Ga", 0.8329, 0.9999, 0.5456], ["Ga", 0.6654, 0.1662, 0.5454], ["Ga", 0.8331, 0.5002, 0.546], ["Ga", 0.9996, 0.8328, 0.546], ["Ga", 0.9999, 0.3339, 0.5457], ["N", 0.0, 0.5, 0.532], ["N", 0.1667, 0.8333, 0.532], ["N", 0.0, 0.0, 0.532], ["N", 0.1667, 0.3333, 0.532], ["N", 0.3333, 0.6667, 0.532], ["N", 0.3333, 0.1667, 0.532], ["N", 0.5, 0.5, 0.532], ["N", 0.6667, 0.8333, 0.532], ["N", 0.5, 0.0, 0.532], ["N", 0.6667, 0.3333, 0.532], ["N", 0.8333, 0.6667, 0.532], ["N", 0.8333, 0.1667, 0.532], ["Ga", 0.0, 0.5, 0.49], ["Ga", 0.1667, 0.8333, 0.49], ["Ga", 0.0, 0.0, 0.49], ["Ga", 0.1667, 0.3333, 0.49], ["Ga", 0.3333, 0.6667, 0.49], ["Ga", 0.3333, 0.1667, 0.49], ["Ga", 0.5, 0.5, 0.49], ["Ga", 0.6667, 0.8333, 0.49], ["Ga", 0.5, 0.0, 0.49], ["Ga", 0.6667, 0.3333, 0.49], ["Ga", 0.8333, 0.6667, 0.49], ["Ga", 0.8333, 0.1667, 0.49], ["N", 0.1667, 0.6667, 0.4763], ["N", 0.3333, 1.0, 0.4763], ["N", 0.1667, 0.1667, 0.4763], ["N", 0.3333, 0.5, 0.4763], ["N", 0.5, 0.8333, 0.4763], ["N", 0.5, 0.3333, 0.4763], ["N", 0.6667, 0.6667, 0.4763], ["N", 0.8333, 1.0, 0.4763], ["N", 0.6667, 0.1667, 0.4763], ["N", 0.8333, 0.5, 0.4763], ["N", 0.0, 0.8333, 0.4763], ["N", 1.0, 0.3333, 0.4763], ["Ga", 0.1667, 0.6667, 0.4344], ["Ga", 0.3333, 1.0, 0.4344], ["Ga", 0.1667, 0.1667, 0.4344], ["Ga", 0.3333, 0.5, 0.4344], ["Ga", 0.5, 0.8333, 0.4344], ["Ga", 0.5, 0.3333, 0.4344], ["Ga", 0.6667, 0.6667, 0.4344], ["Ga", 0.8333, 1.0, 0.4344], ["Ga", 0.6667, 0.1667, 0.4344], ["Ga", 0.8333, 0.5, 0.4344], ["Ga", 0.0, 0.8333, 0.4344], ["Ga", 1.0, 0.3333, 0.4344], ["N", 0.0, 0.5, 0.4207], ["N", 0.1667, 0.8333, 0.4207], ["N", 0.0, 0.0, 0.4207], ["N", 0.1667, 0.3333, 0.4207], ["N", 0.3333, 0.6667, 0.4207], ["N", 0.3333, 0.1667, 0.4207], ["N", 0.5, 0.5, 0.4207], ["N", 0.6667, 0.8333, 0.4207], ["N", 0.5, 0.0, 0.4207], ["N", 0.6667, 0.3333, 0.4207], ["N", 0.8333, 0.6667, 0.4207], ["N", 0.8333, 0.1667, 0.4207], ["Ga", 0.0, 0.5, 0.3787], ["Ga", 0.1667, 0.8333, 0.3787], ["Ga", 0.0, 0.0, 0.3787], ["Ga", 0.1667, 0.3333, 0.3787], ["Ga", 0.3333, 0.6667, 0.3787], ["Ga", 0.3333, 0.1667, 0.3787], ["Ga", 0.5, 0.5, 0.3787], ["Ga", 0.6667, 0.8333, 0.3787], ["Ga", 0.5, 0.0, 0.3787], ["Ga", 0.6667, 0.3333, 0.3787], ["Ga", 0.8333, 0.6667, 0.3787], ["Ga", 0.8333, 0.1667, 0.3787], ["N", 0.1667, 0.6667, 0.365], ["N", 0.3333, 1.0, 0.365], ["N", 0.1667, 0.1667, 0.365], ["N", 0.3333, 0.5, 0.365], ["N", 0.5, 0.8333, 0.365], ["N", 0.5, 0.3333, 0.365], ["N", 0.6667, 0.6667, 0.365], ["N", 0.8333, 1.0, 0.365], ["N", 0.6667, 0.1667, 0.365], ["N", 0.8333, 0.5, 0.365], ["N", 0.0, 0.8333, 0.365], ["N", 1.0, 0.3333, 0.365], ["H", 0.3333, 1.0, 0.3431], ["H", 0.1667, 0.1667, 0.3431], ["H", 0.3333, 0.5, 0.3431], ["H", 0.5, 0.8333, 0.3431], ["H", 0.6667, 0.6667, 0.3431], ["H", 0.6667, 0.1667, 0.3431], ["H", 0.8333, 0.5, 0.3431], ["H", 0.0, 0.8333, 0.3431], ["H", 1.0, 0.3333, 0.3431], ["Ga", 0.0042, 0.5013, 0.0037], ["Ga", 0.1716, 0.8371, 0.0047], ["Ga", 0.0047, 0.9953, 0.9993], ["Ga", 0.1665, 0.3318, 0.0072], ["Ga", 0.3375, 0.6705, 0.0062], ["Ga", 0.3385, 0.1671, 0.9998], ["Ga", 0.5065, 0.4958, 0.9948], ["Ga", 0.6714, 0.8316, 0.9979], ["Ga", 0.5012, 0.9977, 0.9957], ["Ga", 0.6725, 0.3294, 0.9982], ["Ga", 0.84, 0.6654, 0.9971], ["Ga", 0.8383, 0.1614, 0.9972], ["N", 0.1713, 0.6667, 0.0164], ["N", 0.3408, 0.0046, 0.0146], ["N", 0.1726, 0.1683, 0.0142], ["N", 0.3391, 0.5004, 0.0114], ["N", 0.5055, 0.8344, 0.0134], ["N", 0.5056, 0.3343, 0.0125], ["N", 0.6678, 0.6618, 0.0115], ["N", 0.8383, 0.997, 0.0131], ["N", 0.67, 0.1612, 0.0125], ["N", 0.8346, 0.4978, 0.0142], ["N", 0.0011, 0.8306, 0.0151], ["N", 0.001, 0.3317, 0.0152], ["Ga", 0.1662, 0.6667, 0.0576], ["Ga", 0.3363, 0.0019, 0.0557], ["Ga", 0.1673, 0.1642, 0.0562], ["Ga", 0.3365, 0.5005, 0.0562], ["Ga", 0.5036, 0.837, 0.0555], ["Ga", 0.5018, 0.334, 0.0545], ["Ga", 0.6673, 0.666, 0.0538], ["Ga", 0.8339, 0.9999, 0.0547], ["Ga", 0.6668, 0.1659, 0.0541], ["Ga", 0.8316, 0.4999, 0.0554], ["Ga", 0.9983, 0.8323, 0.0559], ["Ga", 0.9974, 0.3319, 0.0567], ["N", 0.0, 0.5, 0.0694], ["N", 0.1667, 0.8333, 0.0694], ["N", 0.0, 0.0, 0.0694], ["N", 0.1667, 0.3333, 0.0694], ["N", 0.3333, 0.6667, 0.0694], ["N", 0.3333, 0.1667, 0.0694], ["N", 0.5, 0.5, 0.0694], ["N", 0.6667, 0.8333, 0.0694], ["N", 0.5, 0.0, 0.0694], ["N", 0.6667, 0.3333, 0.0694], ["N", 0.8333, 0.6667, 0.0694], ["N", 0.8333, 0.1667, 0.0694], ["Ga", 0.0, 0.5, 0.1113], ["Ga", 0.1667, 0.8333, 0.1113], ["Ga", 0.0, 0.0, 0.1113], ["Ga", 0.1667, 0.3333, 0.1113], ["Ga", 0.3333, 0.6667, 0.1113], ["Ga", 0.3333, 0.1667, 0.1113], ["Ga", 0.5, 0.5, 0.1113], ["Ga", 0.6667, 0.8333, 0.1113], ["Ga", 0.5, 0.0, 0.1113], ["Ga", 0.6667, 0.3333, 0.1113], ["Ga", 0.8333, 0.6667, 0.1113], ["Ga", 0.8333, 0.1667, 0.1113], ["N", 0.1667, 0.6667, 0.1251], ["N", 0.3333, 1.0, 0.1251], ["N", 0.1667, 0.1667, 0.1251], ["N", 0.3333, 0.5, 0.1251], ["N", 0.5, 0.8333, 0.1251], ["N", 0.5, 0.3333, 0.1251], ["N", 0.6667, 0.6667, 0.1251], ["N", 0.8333, 1.0, 0.1251], ["N", 0.6667, 0.1667, 0.1251], ["N", 0.8333, 0.5, 0.1251], ["N", 0.0, 0.8333, 0.1251], ["N", 1.0, 0.3333, 0.1251], ["Ga", 0.1667, 0.6667, 0.167], ["Ga", 0.3333, 1.0, 0.167], ["Ga", 0.1667, 0.1667, 0.167], ["Ga", 0.3333, 0.5, 0.167], ["Ga", 0.5, 0.8333, 0.167], ["Ga", 0.5, 0.3333, 0.167], ["Ga", 0.6667, 0.6667, 0.167], ["Ga", 0.8333, 1.0, 0.167], ["Ga", 0.6667, 0.1667, 0.167], ["Ga", 0.8333, 0.5, 0.167], ["Ga", 0.0, 0.8333, 0.167], ["Ga", 1.0, 0.3333, 0.167], ["N", 0.0, 0.5, 0.1807], ["N", 0.1667, 0.8333, 0.1807], ["N", 0.0, 0.0, 0.1807], ["N", 0.1667, 0.3333, 0.1807], ["N", 0.3333, 0.6667, 0.1807], ["N", 0.3333, 0.1667, 0.1807], ["N", 0.5, 0.5, 0.1807], ["N", 0.6667, 0.8333, 0.1807], ["N", 0.5, 0.0, 0.1807], ["N", 0.6667, 0.3333, 0.1807], ["N", 0.8333, 0.6667, 0.1807], ["N", 0.8333, 0.1667, 0.1807], ["Ga", 0.0, 0.5, 0.2227], ["Ga", 0.1667, 0.8333, 0.2227], ["Ga", 0.0, 0.0, 0.2227], ["Ga", 0.1667, 0.3333, 0.2227], ["Ga", 0.3333, 0.6667, 0.2227], ["Ga", 0.3333, 0.1667, 0.2227], ["Ga", 0.5, 0.5, 0.2227], ["Ga", 0.6667, 0.8333, 0.2227], ["Ga", 0.5, 0.0, 0.2227], ["Ga", 0.6667, 0.3333, 0.2227], ["Ga", 0.8333, 0.6667, 0.2227], ["Ga", 0.8333, 0.1667, 0.2227], ["N", 0.1667, 0.6667, 0.2364], ["N", 0.3333, 1.0, 0.2364], ["N", 0.1667, 0.1667, 0.2364], ["N", 0.3333, 0.5, 0.2364], ["N", 0.5, 0.8333, 0.2364], ["N", 0.5, 0.3333, 0.2364], ["N", 0.6667, 0.6667, 0.2364], ["N", 0.8333, 1.0, 0.2364], ["N", 0.6667, 0.1667, 0.2364], ["N", 0.8333, 0.5, 0.2364], ["N", 0.0, 0.8333, 0.2364], ["N", 1.0, 0.3333, 0.2364], ["H", 0.3333, 1.0, 0.2582], ["H", 0.1667, 0.1667, 0.2582], ["H", 0.3333, 0.5, 0.2582], ["H", 0.5, 0.8333, 0.2582], ["H", 0.6667, 0.6667, 0.2582], ["H", 0.6667, 0.1667, 0.2582], ["H", 0.8333, 0.5, 0.2582], ["H", 0.0, 0.8333, 0.2582], ["H", 1.0, 0.3333, 0.2582], ["La", 0.8689, 0.9426, 0.8618], ["La", 0.3405, 0.811, 0.7982], ["O", 0.655, 0.3215, 0.6401], ["O", 0.202, 0.1903, 0.6951], ["La", 0.0481, 0.1328, 0.9281], ["O", 0.5049, 0.481, 0.6428], ["O", 0.0731, 0.8795, 0.6995], ["O", 0.1486, 0.3861, 0.8101], ["Hf", 0.8663, 0.3501, 0.9422], ["Hf", 0.7746, 0.8079, 0.6672], ["La", 0.0725, 0.7252, 0.8659], ["O", 0.1902, 0.3838, 0.9097], ["La", 0.9514, 0.2024, 0.7801], ["Hf", 0.1342, 0.0215, 0.7916], ["Hf", 0.6535, 0.464, 0.6698], ["N", 0.8382, 0.9743, 0.7521], ["N", 0.5577, 0.0182, 0.6965], ["O", 0.8406, 0.2606, 0.9037], ["La", 0.9912, 0.1568, 0.6672], ["O", 0.5347, 0.9189, 0.7524], ["O", 0.1471, 0.8328, 0.6413], ["O", 0.1558, 0.8417, 0.9119], ["O", 0.3104, 0.7653, 0.6923], ["O", 0.5849, 0.4556, 0.9], ["Hf", 0.9975, 0.9582, 0.7305], ["O", 0.1946, 0.8261, 0.9667], ["O", 0.0593, 0.0128, 0.9626], ["N", 0.9939, 0.8389, 0.7644], ["O", 0.5993, 0.7894, 0.6954], ["N", 0.4407, 0.1402, 0.9067], ["N", 0.1674, 0.5738, 0.8605], ["O", 0.2837, 0.9842, 0.7995], ["Hf", 0.0309, 0.6753, 0.7652], ["O", 0.0628, 0.39, 0.7454], ["N", 0.8735, 0.4804, 0.8542], ["N", 0.7345, 0.6426, 0.6946], ["O", 0.8195, 0.1688, 0.6393], ["N", 0.4827, 0.9778, 0.956], ["O", 0.6705, 0.9687, 0.8652], ["Hf", 0.5425, 0.5997, 0.7132], ["La", 0.4415, 0.748, 0.8605], ["Hf", 0.3491, 0.2351, 0.7312], ["Hf", 0.2077, 0.5597, 0.7255], ["N", 0.841, 0.2905, 0.8084], ["N", 0.0565, 0.5171, 0.6978], ["O", 0.3529, 0.0652, 0.7244], ["La", 0.4311, 0.4775, 0.8015], ["N", 0.6863, 0.3257, 0.9574], ["O", 0.9905, 0.5382, 0.9121], ["La", 0.6607, 0.9926, 0.9268], ["La", 0.7378, 0.2083, 0.8559], ["O", 0.8387, 0.1906, 0.6961], ["O", 0.9918, 0.2721, 0.8584], ["Hf", 0.6805, 0.1786, 0.6657], ["N", 0.3244, 0.5125, 0.6959], ["O", 0.4572, 0.3204, 0.7655], ["O", 0.3283, 0.8864, 0.8513], ["Hf", 0.178, 0.2842, 0.8459], ["La", 0.9896, 0.674, 0.6756], ["Hf", 0.7057, 0.5079, 0.8541], ["La", 0.6822, 0.3557, 0.788], ["N", 0.2289, 0.731, 0.7497], ["N", 0.5006, 0.6771, 0.9017], ["O", 0.8045, 0.6516, 0.6419], ["O", 0.7496, 0.3711, 0.691], ["N", 0.6755, 0.5495, 0.8121], ["O", 0.8686, 0.9634, 0.6962], ["Hf", 0.3925, 0.9072, 0.7257], ["O", 0.1796, 0.366, 0.6423], ["N", 0.5035, 0.0157, 0.6428], ["N", 0.8675, 0.6722, 0.9575], ["O", 0.3087, 0.1932, 0.6409], ["O", 0.6454, 0.831, 0.6402], ["Hf", 0.3267, 0.9935, 0.9377], ["O", 0.9546, 0.9836, 0.8126], ["O", 0.2433, 0.2013, 0.8156], ["O", 0.126, 0.11, 0.8714], ["Hf", 0.4038, 0.476, 0.8988], ["N", 0.877, 0.184, 0.9577], ["La", 0.7183, 0.7025, 0.9259], ["O", 0.0273, 0.5142, 0.9647], ["Hf", 0.041, 0.6892, 0.9425], ["O", 0.8628, 0.4967, 0.7509], ["O", 0.6679, 0.8327, 0.9592], ["O", 0.4955, 0.7178, 0.8116], ["Hf", 0.3371, 0.3573, 0.6692], ["O", 0.5468, 0.6201, 0.7542], ["Hf", 0.5278, 0.3125, 0.9344], ["La", 0.2862, 0.0149, 0.6695], ["O", 0.7692, 0.1967, 0.7483], ["O", 0.9442, 0.9583, 0.6413], ["Hf", 0.1919, 0.542, 0.6611], ["O", 0.8502, 0.9503, 0.9104], ["N", 0.4861, 0.3801, 0.6988], ["O", 0.3558, 0.1686, 0.9599], ["O", 0.1526, 0.1262, 0.7534], ["Hf", 0.8828, 0.3666, 0.7219], ["Hf", 0.4873, 0.8428, 0.6645], ["Hf", 0.7136, 0.0172, 0.7256], ["O", 0.8249, 0.7103, 0.8708], ["Hf", 0.0213, 0.4675, 0.8249], ["O", 0.58, 0.2842, 0.8417], ["Hf", 0.0552, 0.4266, 0.889], ["La", 0.7434, 0.783, 0.7851], ["N", 0.3432, 0.6881, 0.639], ["La", 0.3564, 0.1086, 0.8579], ["N", 0.0807, 0.6535, 0.8048], ["O", 0.0227, 0.52, 0.6401], ["O", 0.4972, 0.4681, 0.9548], ["N", 0.3729, 0.4389, 0.8563]]}, "definitions": "The barrier for holes is the channel's valence edge less the insulator's, and that for electrons is the insulator's conduction edge less the channel's. By our own rule, the glass's valence edge passes over one filled level for every 20 anions, which in oxides usually puts it 0.2 to 0.7 eV under the highest, and with nitrogen can put it further. Its conduction edge passes over up to as many empty levels that are spread over fewer than ten atoms.", "run_times": ["r²SCAN and HSE06 on the channel's crystal (4 atoms): 11 s on 16 vCPUs (Intel Xeon).", "melt, quench and vibrations of the glass with PET-MAD, 6 runs (98 atoms): 682 to 764 s each on 4 vCPUs (Intel Xeon).", "r²SCAN relaxation of the glass in the DFT code, 6 runs (98 atoms): 229 to 526 s each on 16 vCPUs (Intel Xeon).", "levels of the glass in the DFT code, once with HSE06 and twice with dielectric-dependent PBE0, 6 runs (98 atoms): 646 to 1,041 s each on 16 vCPUs (Intel Xeon).", "melt and quench of the insulator on the channel with PET-MAD, 10 runs (278 atoms): 1,190 to 1,556 s each on 16 vCPUs (AMD EPYC).", "r²SCAN relaxation of the stack in the DFT code, 10 runs (368 atoms): 629 to 1,324 s each on 16 vCPUs (AMD EPYC, Intel Xeon)."]}